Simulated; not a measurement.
{"formula": "C7H7BO3", "space_group": "Cc", "property": "orbital make-up of the electronic states", "method": {"name": "r²SCAN+rVV10, with Löwdin's projections of the states", "program": "our DFT code", "known_error": "In our tests on 61 crystals, our DFT code and VASP agreed within 0.05 eV on a centre and 1 point on a share nine times in ten, but another choice of orbitals often changes a share by 10 to 60% of itself, and typically moves a centre by 0.1 eV, or by 0.3 for an early metal's d and 0.7 for a metal's p."}, "notes": ["Our DFT code projects the states on free atoms' orbitals, made orthogonal by Löwdin's method, and our own script averages over energy, so counts and shares are approximate.", "A shell's centre is the mean energy of the middle 80% of its filled states, over all its element's atoms, and its marks are the means around their 10% and 90% points. Its count includes its share of the bonds, so a formally empty shell has one too.", "What a shell has below the lowest energy that is counted, as in the 2s bands of N, O and F, is left out, so its count can be short.", "Energies are from the valence-band top, and states are counted down to −12 eV. A shell may have gaps between its marks, so its centre is a mean and needn't be a level. Weight in a distant band can pull a mark far out, and the centre too.", "The shares of the highest filled and the lowest empty state are means over any states that are degenerate with them. Those within 0.3 eV can differ, since a flatter band nearby can outweigh that state.", "The rest of the states lies in shells that aren't named, such as most elements' outer s, or in no orbital, as between the atoms.", "The remaining notes are on the crystal's structure and ground state.", "In a crystal of molecules, the gap in r²SCAN+rVV10 was typically 35 to 45% narrower than by G₀W₀ in our tests."], "values": {"filled_shells": {"C 2p": {"electrons_per_atom": 2.8, "centre_eV": -4.19, "lower_mark_eV": -9.1, "upper_mark_eV": -0.5}, "H 1s": {"electrons_per_atom": 0.6, "centre_eV": -5.6, "lower_mark_eV": -9.3, "upper_mark_eV": -1.8}, "B 2p": {"electrons_per_atom": 1.3, "centre_eV": -4.65, "lower_mark_eV": -8.3, "upper_mark_eV": -2.0}, "O 2p": {"electrons_per_atom": 4.8, "centre_eV": -3.78, "lower_mark_eV": -7.9, "upper_mark_eV": -0.9}}, "shares_within_0.3_eV_of_the_valence_band_top_percent": {"C 2p": 89, "O 2p": 9, "H 1s": 1, "the rest": 1}, "shares_within_0.3_eV_of_the_conduction_band_bottom_percent": {"C 2p": 73, "O 2p": 21, "B 2p": 3, "the rest": 3}, "shares_of_the_highest_filled_state_percent": {"C 2p": 89, "O 2p": 9, "H 1s": 1, "the rest": 1}, "shares_of_the_lowest_empty_state_percent": {"C 2p": 74, "O 2p": 21, "B 2p": 2, "the rest": 3}}, "structure": {"cell": {"a": 10.953, "b": 9.786, "c": 6.915, "beta": 118.67}, "sites": [["C", "4a", 0, 0.0034, 0], ["C", "4a", 0.0011, 0.1444, 0.9979], ["C", "4a", 0.2614, 0.3542, 0.4247], ["C", "4a", 0.2611, 0.4958, 0.4244], ["C", "4a", 0.3802, 0.1343, 0.4597], ["C", "4a", 0.3798, 0.4305, 0.9614], ["C", "4a", 0.3812, 0.2832, 0.4602], ["H", "4a", 0.0932, 0.0521, 0.5302], ["H", "4a", 0.0929, 0.2005, 0.0232], ["H", "4a", 0.1679, 0.4508, 0.8995], ["H", "4a", 0.1695, 0.2979, 0.3992], ["H", "4a", 0.1744, 0.2405, 0.7689], ["H", "4a", 0.2835, 0.0842, 0.4359], ["H", "4a", 0.4923, 0.1032, 0.0327], ["B", "4a", 0.3795, 0.2701, 0.9585], ["O", "4a", 0.0046, 0.2968, 0.5571], ["O", "4a", 0.2617, 0.1927, 0.8618], ["O", "4a", 0.4799, 0.0649, 0.4847]], "relaxed_in": "r²SCAN+rVV10", "starting_structure": "a measured one from the Crystallography Open Database"}, "ground_state": {"method": "r²SCAN+rVV10", "program": "our DFT code", "energy_above_hull_meV_per_atom": 208, "magnetic_order": "none"}, "notes_on_the_results": {"notes": ["The remaining notes are on the crystal's structure and ground state.", "Its volume ends 6% smaller than in the measured structure from which it began. The calculation leaves out thermal and zero-point expansion."]}, "run_times": {"this_property": ["Our DFT code, r²SCAN+rVV10 single point with density of states (36 atoms, 4×4×4 k-mesh, 576-point k-mesh for the density of states): 61 s on 16 vCPUs (AMD EPYC)."]}}